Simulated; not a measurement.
{"film": "amorphous In–Ga–Zn oxide (In:Ga:Zn = 3:1:1)", "defect": "one added H", "method": "Plane-wave PAW DFT in VASP 6.6.1, with the potentials In_d, Ga_d_GW, Zn, O and H, at 450 eV, in a periodic amorphous cell of about 72 metal atoms, made self-consistent at the one k-point (¼, ¼, ¼). Each run begins with a rough one in PBEsol, which in a charged cell gives a BRMIX warning, as it starts from neutral atoms. Every run is a single point at a structure that r²SCAN relaxed in our DFT code, in a cell that a learned potential had quenched. A defect's structure is a minimum from a search about one site. It needn't be the lowest there, nor its charge the stable one. The cell has one defect for about 100 O, and a uniform background cancels any charge. Its O are matched to the perfect film's by the least movement, which also names any vacant site, and a distance from the defect is from the nearest of that site and its H. r²SCAN and LAK are meta-GGAs, and HSE06 is a screened hybrid. A quadrupole coupling, as NMR sees it, is C_Q = eQV_zz/h, where V_zz is the largest principal value in size of the electric field gradient at the nucleus, with the atoms at rest and no spin. η is that tensor's asymmetry, from 0 to 1, and near 1 the sign of C_Q means little. Q is 2.85783 for ²H, −25.58 for ¹⁷O, 772 for ¹¹⁵In, 107 for ⁷¹Ga and 122 for ⁶⁷Zn, in mb (Pyykkö, Mol. Phys. 116, 1328, 2018), the last good to 8%. The cores are frozen, so their polarisation is left out. The atoms described are any H, any hydroxyl's O, the nearest metal to any H on metal and, where electrons are trapped, the nearby metal or pair of metals whose spheres gain most s electrons in r²SCAN. Beside an H, those must also match the metals that hold the electrons in our DFT code. If that leaves no O or no metal, the most changed one is added, which is that within 4 Å whose 1s level the defect moves most, up or down. In, Ga and Zn count as bonded to O within 2.65, 2.35 and 2.5 Å, and to H within 2.45, 2.2 and 2.25, and H to O within 1.3.", "film's_making": "The film is modelled by 8 cubic, periodic and stoichiometric cells of 168 atoms, with no surface and no hydrogen of their own. A learned potential cooled each from a melt, at 10 K/ps from 1,900 to 700 K, at no pressure. r²SCAN relaxed the cells to zero pressure, though a cube keeps a shear stress of about 1 GPa, and aged them: it put a vacancy (neutral, and +2) or a proton at each O, or a hydride beside each metal atom, relaxed, undid that and relaxed again, and kept any form that was over 0.04 eV lower with no O–O or metal–metal bond. A wider search can still find lower ones. A sputtered or ALD film isn't made so, and its structure may differ.", "known_errors": "Against PySCF's r²SCAN with all electrons in 11 small molecules, the gradients at In, Ga and Zn were on average 10 to 12% too small with the usual potentials, and 2 to 4% with semicore ones, which free the next s and p shells. With either they were about 4% too small at O, and 3% too large at H. In four cells of amorphous InGaZnO₄, semicore potentials raised In's by 10%, Ga's by 9% and Zn's by 4%. No value here is corrected for that. In five defects' cells with the usual potentials, a cutoff of 600 eV or four k-points moved an element's in r²SCAN by under 1% on average. No larger cell was tried, and no second code has repeated a film.", "lab_check": "Against seven measured couplings of Zn, Ga and O in crystalline oxides and hydroxides, r²SCAN's median miss was 20%, which misses our bar of 15%, LAK's 20% and HSE06's 18%. r²SCAN's were 20 to 26% too small at three Ga, 43% at the one Zn, and up to 17% too large at three O. With semicore potentials, which we tried afterwards, its median miss was 18%. We found none at In or H, or in a film.", "series": "Quadrupole couplings: added H atoms in amorphous In–Ga–Zn oxide (In:Ga:Zn = 3:1:1)", "cell": {"name": "cell 4, site 93", "atoms_with_no_defect": "In42 Ga14 Zn14 O98", "side_Å": 13.01, "film's_density_g/cm³": 6.27}, "charge": "−1", "hydrogen_is": "H on metal", "atoms_within_4_Å_of_the_defect_or_described_below,_by_their_numbers_in_this_cell,_xyz_in_Å": "H 168: 0.00 0.00 0.00; Ga 53: 0.98 0.58 1.08; Ga 48: -1.52 -1.47 -0.18; O 76: -2.33 0.18 0.02; O 100: 0.12 -2.16 -0.92; O 86: 0.96 1.78 -1.37; O 84: -0.30 0.19 2.48; O 104: 2.54 -0.34 0.87; O 142: 1.26 2.38 1.30; Ga 45: -0.27 1.51 -2.66; In 29: -2.22 1.30 1.86; In 35: -0.05 3.18 -0.14; O 79: -0.59 -0.24 -3.22; O 93: -1.99 -2.20 1.47; O 126: -1.60 2.45 -1.70; In 37: 2.56 -2.30 0.07; O 136: 1.26 -2.69 1.78; In 3: -0.43 -2.08 2.84; In 2: 0.93 -1.68 -3.00; O 129: -2.52 -2.55 -1.37; O 85: -1.46 3.31 1.41; In 9: -3.39 1.45 -1.25", "about_this_form": ["This form came from a search for H on metal, which usually isn't the lowest at this charge: in r²SCAN a hydroxyl beside a metal–metal bond is often lower."], "nuclei": [{"nucleus": "²H of atom 168", "is": "an H on metal", "neighbours_(and_how_many_O_each_metal_has)": "Ga at 1.56 Å (3 O), Ga at 2.12 Å (4 O); nearest O at 2.34 and 2.35 Å", "C_Q_MHz": {"r²SCAN": 0.083, "LAK": 0.086, "HSE06": 0.084}, "η": {"r²SCAN": 0.11, "LAK": 0.11, "HSE06": 0.12}}, {"nucleus": "¹⁷O of atom 86", "is": "the most changed O within 4 Å", "neighbours_(and_how_many_O_each_metal_has)": "Ga at 1.80 Å (4 O), Zn at 1.94 Å (4 O), In at 2.12 Å (5 O)", "from_the_defect_Å": 2.45, "in_the_perfect_film": "Ga at 1.89 Å (4 O), Zn at 2.09 Å (4 O), Ga at 2.12 Å (4 O), In at 2.21 Å (5 O)", "moved_from_there_Å": 0.43, "in_the_perfect_film_in_r²SCAN": {"C_Q_MHz": -3.15, "η": 0.21}, "C_Q_MHz": {"r²SCAN": 4.07, "LAK": 3.96, "HSE06": 4.28}, "η": {"r²SCAN": 0.6, "LAK": 0.59, "HSE06": 0.57}}, {"nucleus": "⁷¹Ga of atom 53", "is": "the nearest metal to an H on metal", "neighbours": "O at 1.82, 1.84 and 1.94 Å; H at 1.56 Å; nearest metal In at 3.05 Å", "from_the_defect_Å": 1.56, "in_the_perfect_film": "O at 1.78, 1.82, 1.88 and 2.12 Å; nearest metal In at 2.95 Å", "moved_from_there_Å": 0.27, "in_the_perfect_film_in_r²SCAN": {"C_Q_MHz": 37.1, "η": 0.63}, "C_Q_MHz": {"r²SCAN": 24.3, "LAK": 24.5, "HSE06": 25.2}, "η": {"r²SCAN": 0.57, "LAK": 0.58, "HSE06": 0.58}}], "other_atoms_within_4_Å": {"columns": "the atom (and its neighbours), its distance from the defect in Å, C_Q in MHz in the perfect film in r²SCAN, the same here in r²SCAN, LAK and HSE06, and η here in r²SCAN", "rows": ["Ga 48 (4 O and 1 H, was 4 O) 2.12 -13.0 -16.0 -16.1 -16.7 0.60", "O 76 (In2Ga) 2.34 4.82 5.78 5.40 6.05 0.50", "O 100 (In3Ga, was In2Ga) 2.35 -3.67 -3.33 -3.19 -3.41 0.69", "O 84 (In3Ga) 2.51 -3.35 1.55 -1.52 1.64 0.99", "O 104 (In2Ga) 2.70 5.41 4.76 4.31 5.07 0.39", "O 142 (In2Ga) 2.99 5.16 5.49 5.16 5.72 0.41", "Ga 45 (4 O) 3.07 27.6 -26.0 -26.0 -27.3 0.63", "In 29 (6 O) 3.17 -174 -188 -188 -198 0.90", "In 35 (5 O) 3.19 242 311 306 328 0.19", "O 79 (In2Ga2) 3.28 -2.40 -2.21 -2.09 -2.31 0.83", "O 93 (In3Ga) 3.31 2.94 2.77 2.60 2.92 0.51", "O 126 (In2GaZn) 3.39 2.44 2.03 1.85 2.15 0.56", "In 37 (7 O, was 6 O) 3.44 206 217 214 228 0.57", "O 136 (In3Zn) 3.46 2.87 2.86 2.70 3.01 0.75", "In 3 (5 O) 3.55 200 -194 -193 -205 0.86", "In 2 (6 O) 3.57 -258 -231 -230 -242 0.88", "O 129 (In3Ga) 3.84 -2.99 -3.08 -2.89 -3.18 0.72", "O 85 (In3Zn) 3.88 3.82 3.98 3.72 4.16 0.23", "In 9 (5 O) 3.89 211 178 177 190 0.57"]}, "run_times": ["r²SCAN ground state, with core levels and field gradients, in VASP, 2 runs (168 to 169 atoms): 824 to 842 s each on 16 vCPUs (AMD EPYC, Intel Xeon).", "LAK ground state, with core levels and field gradients, in VASP (169 atoms): 856 s on 16 vCPUs (AMD EPYC).", "HSE06 ground state, with core levels and field gradients, in VASP (169 atoms): 3,259 s on 16 vCPUs (AMD EPYC)."]}